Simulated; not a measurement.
{"formula": "CsLiOs2O8", "space_group": "C2/m", "property": "orbital make-up of the electronic states", "method": {"name": "r²SCAN, with Löwdin's projections of the states", "program": "our DFT code", "known_error": "In our tests on 61 crystals, our DFT code and VASP agreed within 0.05 eV on a centre and 1 point on a share nine times in ten, but another choice of orbitals often changes a share by 10 to 60% of itself, and typically moves a centre by 0.1 eV, or by 0.3 for an early metal's d and 0.7 for a metal's p."}, "notes": ["Our DFT code projects the states on free atoms' orbitals, made orthogonal by Löwdin's method, and our own script averages over energy, so counts and shares are approximate.", "A shell's centre is the mean energy of the middle 80% of its filled states, over all its element's atoms, and its marks are the means around their 10% and 90% points. Its count includes its share of the bonds, so a formally empty shell has one too.", "What a shell has below the lowest energy that is counted, as in the 2s bands of N, O and F, is left out, so its count can be short.", "Energies are from the valence-band top, and states are counted down to −12 eV, or −17 for Cs 5p. A shell may have gaps between its marks, so its centre is a mean and needn't be a level. Weight in a distant band can pull a mark far out, and the centre too.", "The shares of the highest filled and the lowest empty state are means over any states that are degenerate with them. Those within 0.3 eV can differ, since a flatter band nearby can outweigh that state.", "The rest of the states lies in shells that aren't named, such as most elements' outer s, or in no orbital, as between the atoms. Most metals' empty p shells aren't projected on, so their neighbours' counts and shares take in part of that weight.", "The empty d shell of Cs isn't projected on, so the other atoms' shares take in part of that weight.", "These states are calculated without spin–orbit coupling, which would split Cs 5p and Os 5d.", "The remaining notes are on the crystal's structure and ground state.", "r²SCAN can choose the wrong magnetic order, or give one to a crystal that really has none."], "caution": "The crystal's structure or ground state is in some doubt; see the notes after the results.", "values": {"filled_shells": {"Cs 5p": {"electrons_per_atom": 6.0, "centre_eV": -8.11, "lower_mark_eV": -8.5, "upper_mark_eV": -6.9}, "Os 5d": {"electrons_per_atom": 4.8, "centre_eV": -7.22, "lower_mark_eV": -8.0, "upper_mark_eV": -3.7}, "O 2p": {"electrons_per_atom": 4.7, "centre_eV": -4.78, "lower_mark_eV": -7.6, "upper_mark_eV": -3.1}}, "shares_within_0.3_eV_of_the_valence_band_top_percent": {"O 2p": 56, "Os 5d": 40, "the rest": 5}, "shares_within_0.3_eV_of_the_conduction_band_bottom_percent": {"O 2p": 52, "Os 5d": 43, "the rest": 4}, "shares_of_the_highest_filled_state_percent": {"O 2p": 57, "Os 5d": 39, "the rest": 4}, "shares_of_the_lowest_empty_state_percent": {"O 2p": 51, "Os 5d": 44, "the rest": 5}}, "structure": {"cell": {"a": 8.433, "b": 5.96, "c": 8.622, "beta": 96.85}, "sites": [["Cs", "2a", 0, 0, 0], ["Li", "2c", 0, 0, 0.5], ["Os", "4i", 0.3879, 0, 0.6919], ["O", "4i", 0.2446, 0, 0.5309], ["O", "4i", 0.3353, 0, 0.8814], ["O", "8j", 0.007, 0.2494, 0.3198]], "relaxed_in": "r²SCAN", "starting_structure": "a calculated one from the Alexandria database"}, "ground_state": {"method": "r²SCAN", "program": "our DFT code", "energy_above_hull_meV_per_atom": 26, "magnetic_order": "antiferromagnetic"}, "notes_on_the_results": {"notes": ["The highest energy at which Cs 5p holds most of the states is −8.12 eV, with no empty range between that and the next filled states.", "The remaining notes are on the crystal's structure and ground state.", "In r²SCAN, a gap as narrow as this crystal's is often half the real one, or less."]}, "run_times": {"this_property": ["Our DFT code, r²SCAN single point with density of states (24 atoms, 72 k-points, 462-point k-mesh for the density of states, spin-polarised): 3.7 min on 16 vCPUs (Intel Xeon)."]}}